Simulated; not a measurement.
{"formula": "LuH3", "space_group": "P-3c1", "property": "relaxed structure and formation energy", "method": {"name": "r²SCAN", "program": "dft", "known_error": "On compounds other than oxides and halides in our tests, it missed measured formation enthalpies by 0.06 eV per atom and volumes by 1.6% on average. Its competing phases and elements may have used any of our builds. Put on one zero, their energies agreed within 0.13 meV per atom in nine of ten, but about one magnetic run in fifty ended in another state."}, "notes": ["The hull is built from a list of measured and predicted phases of these elements, in the same method. Most of those were relaxed by a learned potential and then loosely by DFT, which in a few left the potential's cell as it was.", "The formation energy leaves out zero-point energy, which matters with so much hydrogen.", "A label such as H1 counts that element's sites, in the structure's order.", "The formation energy is relative to hcp Lu (ferromagnetic in r²SCAN, unlike the real metal; the moments lower that metal by about 25 meV per Lu atom) and H₂ molecules."], "caution": "Some of these results are doubtful; see the notes after them.", "structure": {"cell": {"a": 6.101, "c": 6.387}, "sites": [["Lu", "6f", 0.3381, 0, 0.25], ["H", "2a", 0, 0, 0.25], ["H", "4d", "1/3", "2/3", 0.1883], ["H", "12g", 0.0345, 0.3546, 0.9104]], "relaxed_in": "r²SCAN", "before_relaxation": {"source": "a calculated one from the Materials Project", "space_group": "P-3c1", "cell": {"a": 6.095, "c": 6.378}, "sites": [["Lu", "6f", 0.3376, 0, 0.25], ["H", "2a", 0, 0, 0.25], ["H", "4d", "1/3", "2/3", 0.1885], ["H", "12g", 0.0337, 0.3537, 0.9105]]}}, "values": {"formation_energy_eV_per_atom": -0.685, "energy_above_hull_meV_per_atom": 0, "cohesive_energy_eV_per_atom": 3.52, "band_gap_eV": 0.0, "states_at_fermi_level_per_eV_per_atom": 0.013, "unenhanced_sommerfeld_coefficient_mJ_per_K2_per_mol_of_atoms": 0.03, "density_g_per_cm3": 8.61, "volume_Å3_per_atom": 8.58, "magnetic_order": "none", "dimensions_of_bonding": 3, "is_polar": false, "nearest_neighbours_Å": {"Lu–H": 2.06, "H–H": 2.08}, "neighbours": {"Lu": "11 H at 2.06 to 2.45 Å and 6 Lu (4 at 3.50 and 2 at 3.57 Å)", "H1": "3 Lu at 2.06 Å", "H2": "3 Lu at 2.06 Å", "H3": "1 H at 2.08 Å and 4 Lu at 2.16 to 2.45 Å"}, "lowest_mixture_of_other_formulas": [{"formula": "Lu2H5", "space_group": "I4_1/amd", "share_of_atoms": 0.875, "formation_energy_eV_per_atom": -0.685, "structure_is_by_analogy": true}, {"formula": "H2", "share_of_atoms": 0.125}], "energy_above_that_mixture_meV_per_atom": -86}, "measured": ["Measured: density 8.36 g/cm³ (hexagonal)."], "notes_on_the_results": {"notes": ["A learned potential took the relaxation's first steps, and DFT finished it. Its relaxation looked for no distortion of lower symmetry, except any that an order of spins or orbitals brings. A separate calculation of its harmonic phonons, in the same method, gave an imaginary mode. That may mean that the crystal would distort at 0 K, but in a metal or a magnet it can also be only an error of that calculation. These values are for the structure as given.", "The states at the Fermi level are averaged over about 0.1 eV. The mesh of k-points doesn't resolve so few, so they and the Sommerfeld coefficient are only rough.", "Through its 11 H, Lu shares faces with 6 Lu, and edges with 6 Lu.", "Another structure of this formula, one built by analogy with a form of YH₃, in space group P6_3cm, is level with the crystal, and has nearly the same volume.", "The relaxed crystal is itself among the listed phases, one from the Materials Project, and the Materials Project or the COD lists a sample in its space group.", "No moments survive from a start with parallel spins.", "Any gap is under 0.05 eV, as the valence and conduction bands touch or nearly do.", "Its bands, in r²SCAN, touch or overlap only slightly, and that functional can close a real gap."]}, "run_times": {"relaxation_and_ground_state": ["r²SCAN single point, 3 runs (24 atoms): from 11 s (4×4×4 k-mesh, spin-polarised) to 16 s (6×6×6 k-mesh) on 4 vCPUs (AMD EPYC), summing to 38 s.", "r²SCAN single point, 2 runs (24 atoms): 5 s (180 k-points, spin-polarised, light settings) and 10 s (486 k-points) on 16 vCPUs (AMD EPYC).", "r²SCAN relaxation (24 atoms, 5×5×5 k-mesh, 5 steps): 5 s on 16 vCPUs (AMD EPYC).", "r²SCAN single point with band energies, 4 runs (24 atoms, 288 k-points): from 5 s (bands at 30 k-points) to 18 s (bands at 492 k-points) on 16 vCPUs (AMD EPYC), summing to 45 s.", "Together these used 20 vCPU-minutes."]}}